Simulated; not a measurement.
{"series": "Sharp joins with Al-terminated CuAl2(110)", "what_changes": "the other conductor, and with it the match of the lattices", "about": "These values are gathered from the members' own records, and the series may have further members that aren't given here. A pair of members is compared in the methods that have both. The methods disagree on it if two put it in opposite orders, each by more than any stated margin, and it's otherwise too close to tell if one is within that margin. Signs are counted likewise. A percentage is null where the mean size is within the margin. Agreement between methods doesn't show that they're right.", "quantities": [{"quantity": "the specific resistance at 300 K, in fΩ m²"}, {"quantity": "the work of adhesion (the least, where several interfaces were parted), in J/m²", "methods_and_checks": ["Plane-wave DFT, at 0 K, with the other methods as single points. Works of adhesion missed our lab check, on 12 similar pairs, nearly all with Cu. Clean cells at 0 K differed from the measurements, most of which were made hot, by 99% of their size on average (10 too high)."], "members": [{"member": "Cu(111)", "note": "4:1 cells of Cu:CuAl2, with their closest rows 28° apart and strains of up to 2.7%.", "r²SCAN": 2.43, "PBEsol": 2.59, "RPBE": 1.79}, {"member": "Al(111)", "note": "3:1 cells of Al:CuAl2, with their closest rows 0° apart and strains of up to 1.0%.", "r²SCAN": 1.78, "PBEsol": 1.96, "RPBE": 1.41}, {"member": "Al3Sc(111)", "note": "4:3 cells of CuAl2:Al3Sc, with their closest rows 0° apart and strains of up to 2.1%.", "r²SCAN": 1.95, "PBEsol": 2.08, "RPBE": 1.52}, {"member": "C54 TiSi2(001)", "note": "1:1 cells of CuAl2:TiSi2, with their closest rows 1° apart and strains of up to 1.4%.", "r²SCAN": 2.58, "PBEsol": 2.75, "RPBE": 2.04}, {"member": "Co(0001)"}, {"member": "CoAl(110)"}, {"member": "Ir(111)", "note": "3:1 cells of Ir:CuAl2, with their closest rows 0° apart and strains of up to 2.0%. The given form has 3 atoms added to the upper CuAl2's perfect face. That takes diffusion, so a real interface needn't reach it. ", "r²SCAN": 4.92, "PBEsol": 4.94, "RPBE": 4.04}, {"member": "IrAl(110)", "note": "5:8 cells of CuAl2:IrAl, with their closest rows 22° apart and strains of up to 0.1%. The given form has 12 atoms added to the lower CuAl2's perfect face. That takes diffusion, so a real interface needn't reach it. The lower CuAl2 is Al-terminated as cut and when bare, but here its first layer is 8 Al + 5 Cu.", "r²SCAN": 2.83, "PBEsol": 2.92, "RPBE": 2.23}, {"member": "Mo(110)", "note": "11:4 cells of Mo:CuAl2, with their closest rows 13° apart and strains of up to 2.6%. The given form has 9 atoms added to the upper CuAl2's perfect face. That takes diffusion, so a real interface needn't reach it. The upper CuAl2 is Al-terminated as cut and when bare, but here its first layer is 10 Al + 1 Cu.", "r²SCAN": 3.8, "PBEsol": 3.93, "RPBE": 3.19}, {"member": "N-terminated TiN(111)", "note": "19:7 cells of TiN:CuAl2, with their closest rows of metal atoms 10° apart and strains of up to 1.4%. The given form has 18 atoms added to the upper CuAl2's perfect face. That takes diffusion, so a real interface needn't reach it. ", "r²SCAN": 3.97, "PBEsol": 4.51, "RPBE": 3.01}, {"member": "N-terminated rock-salt TaN(111)", "note": "7:3 cells of TaN:CuAl2, with their closest rows of metal atoms 17° apart and strains of up to 1.6%. The given form has 3 atoms added to the upper CuAl2's perfect face. That takes diffusion, so a real interface needn't reach it. At the TaN's face with the upper CuAl2, 1 of the outer plane's 7 Ta atoms in a repeat lies 1.4 Å out from its site, beyond the outer N plane's mean height. Its work is counted to the lower of two forms of the bare TaN, rebuilt or as cut, and so needn't be that of a quick cleavage. No cut within the TaN was tried, and one may be weaker.", "r²SCAN": 1.7, "PBEsol": 1.87, "RPBE": 1.08}, {"member": "NiAl(110)", "note": "7:4 cells of NiAl:CuAl2, with their closest rows 0° apart and strains of up to 2.6%.", "r²SCAN": 2.36, "PBEsol": 2.51, "RPBE": 1.85}, {"member": "NiSi(010)", "note": "4:3 cells of CuAl2:NiSi, with their closest rows 13° apart and strains of up to 2.5%.", "r²SCAN": 2.31, "PBEsol": 2.54, "RPBE": 1.79}, {"member": "Rh(111)", "note": "3:1 cells of Rh:CuAl2, with their closest rows 0° apart and strains of up to 2.6%. The given form has 3 atoms added to the upper CuAl2's perfect face. That takes diffusion, so a real interface needn't reach it. ", "r²SCAN": 4.95, "PBEsol": 5.06, "RPBE": 4.09}, {"member": "RhAl(110)", "note": "5:8 cells of CuAl2:RhAl, with their closest rows 22° apart and strains of up to 0.4%. The given form has 12 atoms added to the lower CuAl2's perfect face. That takes diffusion, so a real interface needn't reach it. ", "r²SCAN": 2.77, "PBEsol": 2.85, "RPBE": 2.2}, {"member": "Ru(0001)", "note": "3:1 cells of Ru:CuAl2, with their closest rows 0° apart and strains of up to 2.3%. The given form has 3 atoms added to the upper CuAl2's perfect face. That takes diffusion, so a real interface needn't reach it. ", "r²SCAN": 4.74, "PBEsol": 4.84, "RPBE": 3.9}, {"member": "Si-terminated CoSi2(111)", "note": "4:7 cells of CuAl2:CoSi2, with their closest rows 9° apart and strains of up to 1.8%. The given form has 9 atoms added to the lower CuAl2's perfect face. That takes diffusion, so a real interface needn't reach it. The lower CuAl2 is Al-terminated as cut and when bare, but here its first layer is 7 Al + 1 Cu.", "r²SCAN": 2.15, "PBEsol": 2.25, "RPBE": 1.62}, {"member": "Si-terminated NiSi2(111)", "note": "4:7 cells of CuAl2:NiSi2, with their closest rows 9° apart and strains of up to 2.5%.", "r²SCAN": 1.65, "PBEsol": 1.83, "RPBE": 1.22}, {"member": "Ta(110)", "note": "10:4 cells of Ta:CuAl2, with their closest rows 3° apart and strains of up to 1.4%. The given form has 9 atoms added to the upper CuAl2's perfect face. That takes diffusion, so a real interface needn't reach it. ", "r²SCAN": 3.54, "PBEsol": 3.6, "RPBE": 2.92}, {"member": "Ta-terminated rock-salt TaN(111)", "note": "7:3 cells of TaN:CuAl2, with their closest rows of metal atoms 17° apart and strains of up to 1.6%. The given form has 9 atoms added to the upper CuAl2's perfect face. That takes diffusion, so a real interface needn't reach it. The upper CuAl2 is Al-terminated as cut and when bare, but here its first layer is 6 Al + 2 Cu. These values are for the TaN's ideal Ta face. The lowest form that we found with N moved out from beneath such a face (3 N, where each plane has 7 sites) is 0.29 J/m² lower in r²SCAN (8% of that interface's work). Parting that form where it has such N takes 2.44 J/m² in r²SCAN, counted to bare TaN that keeps the moved N, and not to the ideal bare face, which mostly lies higher. Some atoms of a conductor's face have also moved by over 1 Å in it.", "r²SCAN": 3.64, "PBEsol": 3.73, "RPBE": 3.07}, {"member": "Ti(0001)", "note": "3:1 cells of Ti:CuAl2, with their closest rows 0° apart and strains of up to 3.0%. The upper CuAl2 is partly rebuilt. In each repeat 1 Al site, 1.4 Å beneath its perfect face, has no such atom within 0.8 Å. The nearest Al to it is 1.75 Å away, and 0.4 Å further out.", "r²SCAN": 3.71, "PBEsol": 3.82, "RPBE": 3.09}, {"member": "Ti-terminated TiN(111)", "note": "19:7 cells of TiN:CuAl2, with their closest rows of metal atoms 10° apart and strains of up to 1.4%. The given form has 18 atoms added to the upper CuAl2's perfect face. That takes diffusion, so a real interface needn't reach it. The upper CuAl2 is Al-terminated as cut and when bare, but here its first layer is 17 Al + 2 Cu.", "r²SCAN": 3.6, "PBEsol": 3.78, "RPBE": 3.08}, {"member": "TiN(001)", "note": "12:5 cells of TiN:CuAl2, with their closest rows of metal atoms 16° apart and strains of up to 2.2%.", "r²SCAN": 1.13, "PBEsol": 1.29, "RPBE": 0.69}, {"member": "W(110)", "note": "11:4 cells of W:CuAl2, with their closest rows 13° apart and strains of up to 2.3%. The given form has 12 atoms added to the upper CuAl2's perfect face. That takes diffusion, so a real interface needn't reach it. ", "r²SCAN": 4.01, "PBEsol": 4.07, "RPBE": 3.34}]}]}